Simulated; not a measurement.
{"formula": "Ba3Pt2", "space_group": "P-3m1", "property": "orbital make-up of the electronic states", "method": {"name": "r²SCAN, with Löwdin's projections of the states", "program": "our DFT code", "known_error": "In our tests on 61 crystals, our DFT code and VASP agreed within 0.05 eV on a centre and 1 point on a share nine times in ten, but another choice of orbitals often changes a share by 10 to 60% of itself, and typically moves a centre by 0.1 eV, or by 0.3 for an early metal's d and 0.7 for a metal's p."}, "notes": ["Our DFT code projects the states on free atoms' orbitals, made orthogonal by Löwdin's method, and our own script averages over energy, so counts and shares are approximate.", "A shell's centre is the mean energy of the middle 80% of its filled states, over all its element's atoms, and its marks are the means around their 10% and 90% points. Its count includes its share of the bonds, so a formally empty shell has one too.", "Energies are from the Fermi level, and states are counted down to −12 eV, or −17 for Ba 5p. A shell may have gaps between its marks, so its centre is a mean and needn't be a level. Weight in a distant band can pull a mark far out, and the centre too.", "Densities of states are of both spins, and are converged to about 5%, except beside narrow peaks and in dips. Those at the Fermi level are averaged over about 0.1 eV, so beside a steep edge they take in its tail.", "The rest of the states lies in shells that aren't named, such as most elements' outer s, or in no orbital, as between the atoms. Most metals' empty p shells aren't projected on, so their neighbours' counts and shares take in part of that weight.", "The empty d shell of Ba is projected on for the shares, and not for the counts.", "The d shell of Ba is wide enough to take in part of the neighbours' states, so its weight at the Fermi level can be too high.", "These states are calculated without spin–orbit coupling, which would split Ba 5p and Pt 5d."], "structure": {"cell": {"a": 5.29, "c": 6.952}, "sites": [["Ba", "1a", 0, 0, 0], ["Ba", "2d", "1/3", "2/3", 0.3295], ["Pt", "2d", "1/3", "2/3", 0.8085]], "relaxed_in": "r²SCAN", "starting_structure": "a calculated one from the Open Quantum Materials Database"}, "values": {"filled_shells": {"Ba 5p": {"electrons_per_atom": 6.0, "centre_eV": -14.05, "lower_mark_eV": -14.5, "upper_mark_eV": -13.6}, "Pt 5d": {"electrons_per_atom": 9.5, "centre_eV": -2.69, "lower_mark_eV": -3.1, "upper_mark_eV": -2.3}}, "states_at_the_fermi_level_per_eV_per_atom": 0.6, "mean_states_per_eV_per_atom_in_ranges_from_the_fermi_level": {"−1.5 to 0 eV": 0.27, "−0.3 to 0 eV": 0.66, "0 to 0.3 eV": 0.52, "0 to 1.5 eV": 0.75}, "shares_at_the_fermi_level_percent": {"Ba 5d": 65, "Pt 5d": 9, "the rest": 26}, "states_at_the_fermi_level_per_eV_per_atom_of_its_element": {"Ba 5d": 0.64, "Pt 5d": 0.14}}, "ground_state": {"method": "r²SCAN", "program": "our DFT code", "energy_above_hull_meV_per_atom": 42, "magnetic_order": "none"}, "notes_on_the_results": {"notes": ["Within 1.5 eV of the Fermi level the density of states, per eV and atom and averaged over about 0.1 eV, is highest (1.20) at +1.05 eV. Unaveraged, it is under 0.002, as in a gap or a very light band, from about −2.17 to −0.82 eV.", "The remaining notes are on the crystal's structure and ground state.", "Another structure of this formula, one built by analogy with a form of Sr₃Pt₂, in space group R-3, lies 22 meV per atom below the crystal."]}, "run_times": {"this_property": ["Our DFT code, r²SCAN single point with density of states, 2 runs (5 atoms, 320 k-points, 1,960-point k-mesh for the density of states): 63 to 77 s each on 4 vCPUs (Intel Xeon).", "Of these, the runs added for the analysis of the shells (methods run: r²SCAN) used 5.1 vCPU-minutes.", "Of these, the runs added for the analysis of the Fermi level (methods run: r²SCAN) used 4.2 vCPU-minutes.", "A calculation may also rest on runs that weren't added for it."]}}